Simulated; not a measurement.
{"formula": "Cs3KAg2Sb2", "space_group": "Pm", "property": "effective masses", "method": {"name": "r²SCAN+rVV10 without spin–orbit coupling or phonons, as the bare bands' conductivity masses, averaged over each edge's carriers at 300 K", "program": "The DFT code and BoltzTraP2 26.3.1", "known_error": "In our tests against HSE06 with spin–orbit coupling, r²SCAN's mean masses were 8% off for the electrons of 12 semiconductors and 13% off for the holes of nine, which were mostly too light."}, "notes": ["A carrier's mass is the harmonic mean over directions.", "The distance to the next band is the least at one k-point, among the states within 0.1 eV of the edge.", "The remaining notes are on the crystal's structure and ground state.", "The gap in r²SCAN+rVV10 is typically 20 to 30% too narrow, by our tests."], "values": {"electron_mass_mₑ": 0.5, "electron_masses_by_direction_mₑ": {"along b": 0.3, "at 6° from a": 0.56, "at 6° from the normal to the ab plane": 1.2}, "electron_density_of_states_mass_mₑ": 0.71, "effective_density_of_conduction_states_at_300_K_per_cm3": 1.5e+19, "conduction_bottom_at": "Γ", "distance_to_the_next_conduction_band_eV": 0.38, "hole_mass_mₑ": 2.8, "hole_masses_by_direction_mₑ": {"at 3° from a": 1.9, "at 3° from the normal to the ab plane": 3.0, "along b": 4.7}, "hole_density_of_states_mass_mₑ": 3.0, "effective_density_of_valence_states_at_300_K_per_cm3": 1.3e+20, "valence_top_at": "Γ", "distance_to_the_next_valence_band_eV": 0.25}, "structure": {"cell": {"a": 6.673, "b": 6.547, "c": 7.472, "beta": 106.61}, "sites": [["Cs", "1a", 0, 0, 0], ["Cs", "1a", 0.3646, 0, 0.6785], ["Cs", "1b", 0.0956, 0.5, 0.3457], ["K", "1b", 0.748, 0.5, 0.6652], ["Ag", "2c", 0.5452, 0.2436, 0.1811], ["Sb", "1a", 0.7916, 0, 0.4418], ["Sb", "1b", 0.3292, 0.5, 0.9144]], "relaxed_in": "r²SCAN+rVV10", "starting_structure": "a calculated one from the Open Quantum Materials Database"}, "ground_state": {"method": "r²SCAN+rVV10", "program": "dft", "energy_above_hull_meV_per_atom": 12, "magnetic_order": "none"}, "run_times": {"this_property": ["r²SCAN+rVV10 single point with band energies, 6 runs (8 atoms, 30 k-points): from 12 s (bands at 60 k-points) to 55 s (bands at 320 k-points) on 16 vCPUs (Intel Xeon), summing to 3.6 min.", "BoltzTraP2, band interpolation and Boltzmann transport (8 atoms, 6 bands, 768 irreducible k-points): 24 s on 4 vCPUs (AMD EPYC).", "Together these used 59 vCPU-minutes."]}}